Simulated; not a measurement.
{"title": "GaCH₃(g) → GaCH₃*, on Si(111)-2×2 with adatoms", "sort": "adsorption of a growth species", "process": "epitaxy on Si from the vapour, or its doping, pretreatment or contamination", "equation": "GaCH₃(g) → GaCH₃*", "surface": "Si(111)-2×2 with adatoms: one adatom over a second-layer atom (the T4 site) and one rest atom in each 2×2 unit, as a model of the clean face's larger reconstruction. It is clean. In the equation, * marks a group on the surface.", "molecules": ["monomethylgallium"], "series": [{"series": "adsorption of a growth species, as the reaction changes (crystal: Si; face: (111)-2×2 with adatoms; cover: none)", "what_changes": "the reaction", "here": "GaCH₃(g) → GaCH₃*"}, {"series": "adsorption of a growth species, as the face changes (reaction: GaCH₃(g) → GaCH₃*; crystal: Si; cover: none)", "what_changes": "the face", "here": "(111)-2×2 with adatoms"}], "method": {"slab": "The slab has 8 atomic layers, and was built at the bulk's r²SCAN+rVV10 lattice constants. Its lowest two layers are held, as is the underside's ending of H. The top's reconstruction and cover were chosen, and weren't tested against others. For this record DFT relaxed all but the 36 held atoms of the slab's 111 (Si₉₉H₁₂), in a periodic cell of 13.31 by 13.31 Å at 60° (1.54 nm²) that is 30 Å high.", "dft": "Plane-wave PAW DFT in our DFT code, with a cutoff of 510 eV (around which the plane waves fade out), a 2×2 mesh of k-points shifted from Γ by 0.5 and 0.5 of a step, Gaussian smearing of 0.02 eV and a dipole correction. Each gas is one molecule in a box, at the same cutoff. Structures were converged on r²SCAN+rVV10's own forces, to 0.03 eV/Å unless a doubt says otherwise, by our optimiser, in which a learned potential only chooses the next point. Each energy is then a single point with a search for lower electronic states, magnetic ones included. The values in HSE06-D3(BJ), rev-vdW-DF2 and RPBE are such single points on r²SCAN+rVV10's structures, and not those methods' own minima or saddles. RPBE has no dispersion term, so can put a state that dispersion binds, as it does a large adsorbed molecule, far too high.", "search": "Where a state's sites or forms were searched, that was done with the potential PET-MAD (PET-MAD-S 1.6, learned from r²SCAN without spin), with D3(BJ) added. DFT relaxed the lowest few, and its lowest is given, passing over any that were seen to have split or swapped atoms. A lower form may exist."}, "known_errors": ["This sort of step hasn't been checked against measurements. Where 17 of our saddles' energies from the gas were set against experiments, mostly for small molecules on silicon and metals, r²SCAN+rVV10 was off by 0.38 eV on average (70% of their mean size), and too low in 16. On the same structures the error was 0.30 eV (55%) in rev-vdW-DF2, 0.28 eV (51%) in RPBE.", "On our structures, mostly of non-metals, VASP's single points repeated 133 of r²SCAN+rVV10's barriers to 0.008 eV on average (1% of their mean size), and 159 reaction energies to 0.012 eV (1%). A finer k-mesh moved such values by under 0.01 eV on average (under 1%), and by 0.17 eV at most.", "Energies are electronic ones, extrapolated to no smearing, with no zero-point, thermal or entropy terms and no spin–orbit coupling. They hold for this slab and coverage, and the slab's size wasn't varied for this case."], "doubts": ["Some of these results are doubtful; see the notes after them."], "values": [{"quantity": "adsorption energy", "definition": "The energy with the molecule in the lowest place that was found, less that of the surface and the molecule apart, so it's negative where it binds. No path from the gas was calculated.", "eV": {"r²SCAN+rVV10": -2.38, "HSE06-D3(BJ)": -2.5, "rev-vdW-DF2": -1.99, "RPBE": -1.58}, "agreement": "The slab's 3 methods with dispersion agree on the sign, and span 0.51 eV, or 21% of r²SCAN+rVV10's value. RPBE, without dispersion, has the same sign as r²SCAN+rVV10."}], "states": {"about": "All of these are r²SCAN+rVV10's, unless a key names another method. An atom's number is its place in the cell, and a bonded neighbour is any atom within about 1.3 times the sum of the covalent radii, which at a saddle can be a mere contact. Bader's charges are left out where their basins were doubtful, and on a slab with covalent bonds between like atoms, where their signs can mislead. Löwdin's are on another scale, and are too positive by the electrons that their orbitals miss, as their mean shows. A slab's gap and edges are those of the whole thin slab at its k-points, surface states and underside included, so they aren't the material's own. Those points omit Γ, so they can overstate even the slab's gap, and serve only to compare states. Where a molecule has no bound empty level, its LUMO is a state of its box. The dipole is the whole cell's, and is positive where its positive end is on top.", "each": [{"state": "the surface", "formula": "Si₉₉H₁₂", "forms_relaxed_by_dft": 1, "loewdin_charges_e": {"mean of all atoms": 0.04}, "gap_eV": {"r²SCAN+rVV10": 0.79, "HSE06-D3(BJ)": 1.11}, "band_edges_from_the_vacuum_eV": {"r²SCAN+rVV10": {"highest_filled": -5.12, "lowest_empty": -4.32}, "HSE06-D3(BJ)": {"highest_filled": -5.24, "lowest_empty": -4.13}}, "dipole_e_Å": -0.23}, {"state": "GaCH₃ in the gas", "formula": "GaCH₃", "bonded_neighbours_Å": {"Ga1": "C2 2.02", "C2": "H5 1.10, H3 1.10, H4 1.10, Ga1 2.02"}, "loewdin_charges_e": {"Ga1": 0.39, "C2": -0.82, "mean of all atoms": 0.03}, "homo_lumo_gap_eV": {"r²SCAN+rVV10": 3.1, "HSE06-D3(BJ)": 3.63}}, {"state": "GaCH₃ on the surface", "formula": "GaSi₉₉CH₁₅", "forms_relaxed_by_dft": 5, "bonded_neighbours_Å": {"Ga112": "C113 1.95, Si10 2.39, Si111 2.44", "C113": "H115 1.09, H116 1.09, H114 1.09, Ga112 1.95"}, "loewdin_charges_e": {"Ga112": 0.41, "C113": -0.74, "mean of all atoms": 0.04}, "gap_eV": {"r²SCAN+rVV10": 0.77, "HSE06-D3(BJ)": 1.09}, "band_edges_from_the_vacuum_eV": {"r²SCAN+rVV10": {"highest_filled": -4.81, "lowest_empty": -4.04}, "HSE06-D3(BJ)": {"highest_filled": -4.94, "lowest_empty": -3.85}}, "dipole_e_Å": 0.04, "positions_Å": "Si10 15.44 7.85 17.61; Si111 17.04 5.07 19.08; Ga112 15.81 7.04 19.83; C113 15.36 7.57 21.66; H114 16.24 8.03 22.11; H115 14.55 8.29 21.66; H116 15.09 6.70 22.25"}]}, "notes_on_the_results": {"doubts": ["As DFT relaxed the state “GaCH₃ on the surface”, Si8–Ga112 and Si10–Si111 parted."]}, "run_times": ["relaxations with the learned potential PET-MAD and D3(BJ) (116 atoms): 220 s on 8 vCPUs (AMD EPYC).", "r²SCAN+rVV10 relaxation in our DFT code, with the learned potential PET-MAD choosing the steps, 6 runs (111 to 116 atoms): 104 to 469 s each on 16 vCPUs (AMD EPYC, Intel Xeon).", "r²SCAN+rVV10 single point in our DFT code, with a search for lower electronic states, 6 runs (111 to 116 atoms): 173 to 586 s each on 16 vCPUs (AMD EPYC, AMD EPYC 9755, Intel Xeon).", "rev-vdW-DF2 single point in our DFT code, with a search for lower electronic states, 2 runs (111 to 116 atoms): 117 to 172 s each on 16 vCPUs (AMD EPYC).", "RPBE single point in our DFT code, with a search for lower electronic states, 2 runs (111 to 116 atoms): 112 to 208 s each on 16 vCPUs (Intel Xeon).", "HSE06-D3(BJ) single point in our DFT code, with a search for lower electronic states (111 atoms): 881 s on 16 vCPUs (Intel Xeon).", "r²SCAN+rVV10 relaxation of a molecule in our DFT code, with the learned potential PET-MAD choosing the steps (5 atoms): 16 s on 8 vCPUs (AMD EPYC).", "r²SCAN+rVV10 single point of a molecule in our DFT code, with a search for lower electronic states (5 atoms): 24 s on 8 vCPUs (AMD EPYC).", "rev-vdW-DF2 single point of a molecule in our DFT code, with a search for lower electronic states (5 atoms): 12 s on 8 vCPUs (AMD EPYC).", "RPBE single point of a molecule in our DFT code, with a search for lower electronic states (5 atoms): 10 s on 8 vCPUs (AMD EPYC).", "HSE06-D3(BJ) single point of a molecule in our DFT code, with a search for lower electronic states (5 atoms): 21 s on 8 vCPUs (AMD EPYC).", "ωB97M-V single point of a molecule in our DFT code, with a search for lower electronic states (5 atoms): 65 s on 8 vCPUs (AMD EPYC).", "HSE06-D3(BJ) single point in our DFT code, with a search for lower electronic states (116 atoms): 28 s on one H100."]}